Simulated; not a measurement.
{"formula": "NpOAt", "space_group": "P4/nmm", "property": "electric field gradients and quadrupole couplings", "method": {"name": "r²SCAN+rVV10", "program": "dft", "known_error": "In our tests on 74 crystals, none a known magnet or with a U, 83 quadrupole couplings lay typically 10% from the measured ones, but small ones can be far off, and in four salts with nearly degenerate d orbitals Fe's Mössbauer splittings were mostly 1.6 to 3 times too large."}, "notes": ["The gradients are for atoms at rest. Vzz is the tensor's principal value of largest size. A coupling is the size of eQVzz/h, for the isotope's tabulated quadrupole moment Q (Stone, IAEA, INDC(NDS)-0833, 2021).", "Spin–orbit coupling is left out, which can move the gradients at and beside Np and At. In our tests it moved some heavy elements' by next to nothing, and Bi's in Bi₂Se₃ by over half.", "We haven't compared a gradient at At with measurement, so the known error doesn't cover it.", "The gradients are those of the magnetic state, whose order, uneven filling of the orbitals or slight distortion can give a site a gradient or an asymmetry that the structure's symmetry forbids. Where it makes a site's atoms differ, the largest is given. An NQR line leaves out the hyperfine field of that order, which would split it.", "The remaining notes are on the crystal's structure and ground state.", "Nearly all the compounds of At from which the hull is built are copies of like elements' compounds, so a missing competing phase is likelier than usual.", "Spin–orbit coupling, left out unless a result names it, is strong in At. In our r²SCAN tests it raised four astatides' formation energies by 0.2 eV per At atom, lowered KAtF₄'s by as much, and narrowed the astatides' gaps by up to 0.9 eV.", "A partly filled 5f shell has several states in r²SCAN, and a calculation can end in one that is up to 0.1 eV per atom above the lowest, with another gap and another ranking of the magnetic orders.", "The ground state's moments on neptunium are the spins alone, without the orbital moments that spin–orbit coupling brings. The real moments on neptunium, and their order, may be quite different, or they may vanish.", "r²SCAN puts the filled 5f levels of neptunium too high and the empty ones too low, so the real gap may be much wider than r²SCAN's.", "With spin–orbit coupling a gap in r²SCAN+rVV10 is usually too narrow, so it needn't be nearer the real one than the gap without.", "r²SCAN+rVV10 can choose the wrong magnetic order, or give one to a crystal that really has none."], "caution": "Some of these results are doubtful; see the notes after them.", "structure": {"origin_choice": 2, "cell": {"a": 4.12, "c": 9.238}, "sites": [["Np", "2c", 0.25, 0.25, 0.1194], ["O", "2a", 0.75, 0.25, 0], ["At", "2c", 0.25, 0.25, 0.6729]], "relaxed_in": "r²SCAN+rVV10", "starting_structure": "a guess, made by putting other elements into another crystal's structure, with its cell estimated from like compounds, by learned potentials and a fit to DFT's volumes"}, "values": {"sites": {"Np": {"Vzz_1e21_V_per_m2": null}, "O": {"Vzz_1e21_V_per_m2": -0.6, "asymmetry": 0.84, "Vzz_axis": "along c", "isotope": "17O", "quadrupole_coupling_size_MHz": 0.372, "highest_NQR_line_MHz": 0.101}, "At": {"Vzz_1e21_V_per_m2": 1.84, "asymmetry": 0.47}}}, "ground_state": {"method": "r²SCAN+rVV10", "program": "dft", "energy_above_hull_meV_per_atom": 0, "magnetic_order": "antiferromagnetic", "kind_of_order_is_decided_in_this_method": false}, "notes_on_the_results": {"notes": ["In 10²¹ V/m², Vzz comes out as +39.2 (asymmetry 0.01) at Np. That isn't given as a value, since the f shell may be partly filled, and this calculation can't be relied on for which of its orbitals are filled.", "By Löwdin's projections, O's p orbital along the axis of Vzz holds 1.64 electrons, and the two across it 1.61 each on average. These counts move charge from anions to cations, so they compare only between sites with like neighbours, and to about 0.03 electron. In our tests an imbalance of under 0.2 electron followed the gradient poorly.", "Where the asymmetry is near 1, Vzz's sign and axis say little.", "The remaining notes are on the crystal's structure and ground state.", "The magnetic order is undecided, since the states that were compared may fill their orbitals differently.", "Relaxing the crystal in its magnetic order failed or led to another order, so its structure is not its own minimum.", "An earlier run with moments ended about 12 meV per atom below the ground state that is given, in a state of the electrons that the final runs didn't find again. So the crystal's energy is probably too high by about that, and the differences between its magnetic orders are in doubt."]}, "run_times": {"this_property": ["r²SCAN+rVV10 single point with electric field gradients (12 atoms, 126 k-points, spin-polarised): 65 s on 16 vCPUs (Intel Xeon).", "r²SCAN+rVV10 single point (12 atoms, 126 k-points, spin-polarised): 91 s on 16 vCPUs (Intel Xeon).", "Together these used 42 vCPU-minutes."]}}